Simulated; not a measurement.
{"formula": "ZnGeAs2", "space_group": "I-42d", "property": "the gap's shift by zero-point motion and by warming, and its slope", "method": {"name": "the gap with temperature, starting from the crystal as relaxed in r²SCAN", "program": "VASP 6.6.1; our DFT code; the learned potential PET-OMAD; the learned potential PET-MAD", "settings": {"functional": "r2SCAN"}, "run_in": "r²SCAN", "by_quantity": ["band gap: r²SCAN's gap plus its shift to 300 K, by r²SCAN's harmonic phonons, and in part a learned potential's expansion of a structure that it relaxed and DFT didn't", "slope of the gap with temperature, zero-point shift of the gap: r²SCAN's harmonic phonons, and in part a learned potential's expansion of a structure that it relaxed and DFT didn't"], "in_general": "Second-order perturbation theory (Allen, Heine and Cardona, non-adiabatic) shifts the ground state's band edges by PBEsol's or r²SCAN's harmonic phonons, corrected for long polar waves. Thermal expansion comes from a learned potential, which relaxes the crystal itself, and its effect from the ground state's method. Anharmonicity, spin–orbit coupling and excitons are omitted. PBE's zero-point shifts mostly lie within 25% of measured ones (Miglio and others, 2020), and slopes are usually too gentle. A run that names no functional takes r²SCAN where the tool allows that for the crystal, and otherwise PBEsol. In our tests on 15 crystals, r²SCAN's zero-point shifts were 40% over measured ones at the median. PBEsol's shifts are ABINIT's or Quantum ESPRESSO 7.5's, with our own pseudopotentials. r²SCAN's are VASP's, from displaced supercells. Our scripts join the sums and work out α, the expansion, supercells' force constants and, outside ABINIT, the longest waves."}, "structure": {"cell": {"a": 5.672, "c": 11.203}, "sites": [["Zn", "4a", 0, 0, 0], ["Ge", "4b", 0, 0, 0.5], ["As", "8d", 0.2509, 0.25, 0.125]], "relaxed_in": "r²SCAN", "starting_structure": "a measured one from the Crystallography Open Database"}, "values": {"zero-point_shift_of_the_gap_with_r²SCAN's_phonons_in_meV": -53, "shift_of_the_gap_at_300_K_from_the_static_crystal's_with_r²SCAN's_phonons_in_meV": -121, "change_of_the_gap_with_temperature_near_300_K_with_r²SCAN's_phonons_in_meV/K": -0.334, "change_of_the_gap_with_temperature_near_300_K_at_a_fixed_lattice_with_r²SCAN's_phonons_in_meV/K": -0.183, "zero-point_shift_of_the_gap_at_a_fixed_lattice_with_r²SCAN's_phonons_in_meV": -25, "shift_of_the_gap_at_300_K_at_a_fixed_lattice_with_r²SCAN's_phonons_in_meV": -64, "band_gap_at_300_K_with_r²SCAN's_phonons_in_eV": 0.48, "Fröhlich_coupling_α_of_the_more_strongly_coupled_carrier_with_r²SCAN's_phonons": 0.1}, "notes_on_the_results": {"notes": ["The gap with temperature, by the non-adiabatic theory of Allen, Heine and Cardona in VASP, with r²SCAN's electrons and harmonic phonons in the ground state's own cell. Between the ground state's band edges this calculation has a gap of 0.59 eV.", "At a fixed lattice, zero-point motion moves the valence edge (at Γ) by +12 meV and the conduction edge (at Γ) by −12, and so the gap by −25. At 300 K these are +30, −35 and −64 meV.", "For comparison, the long-range field of polar phonons alone would bind a hole by 2 meV (α = 0.073, with ⟨√m⟩² = 0.22 electron masses), and an electron by 1 meV (α = 0.032, with ⟨√m⟩² = 0.042 electron masses). That is Fröhlich's αħω, with ε∞ = 13.6, ε₀ = 15.1 and a mean polar phonon of 33 meV. The Born charges and ε∞ are by perturbation theory in our DFT code, with r²SCAN.", "The phonons' mean energy is 22 meV. The atoms' root mean square displacements along one axis at 0 and 300 K are, in pm: Zn 4.7 and 10.6; Ge 4.1 and 8.7; As 4.1 and 8.8.", "The thermal expansion is by the quasi-harmonic approximation to first order, in the learned potential PET-OMAD, on a structure that the potential relaxed and DFT didn't. Put on the ground state's own cell, it changes the volume by +0.46% at 0 K and +0.96% at 300 K, by which temperature it has changed a by +0.25% and c by +0.45%. In r²SCAN that moves the gap by −29 and −56 meV, with a slope of −0.151 meV/K near 300 K. A second learned potential, PET-MAD, gives its own expansion, likewise of a structure that it relaxed, by which the gap in r²SCAN moves by −25 and −50 meV, with a slope of −0.137 meV/K. Such potentials' expansions are typically 10 to 20% off measurement, and they often err on which axis expands more.", "In all, the gap lies −53 meV from the static crystal's at 0 K, and −121 meV at 300 K. Near 300 K it changes by −0.334 meV/K: −0.183 by vibrations and −0.151 by expansion. With r²SCAN's static gap of 0.60 eV, that leaves 0.48 eV at 300 K.", "The phonons were calculated in one supercell, of 64 atoms and with one wave vector for its electrons, and interpolated to a mesh of 16×16×16, with a correction for longer polar waves. Halving that mesh moves the shifts at 0 and 300 K by 2 and 1 meV, and the slope by 0.01 meV/K."], "on_the_method": {"caveats": ["A second learned potential, PET-MAD, gives its own expansion, likewise of a structure that it relaxed, by which the gap in r²SCAN moves by −25 and −50 meV, with a slope of −0.137 meV/K. Such potentials' expansions are typically 10 to 20% off measurement, and they often err on which axis expands more."]}}, "run_times": {"this_calculation": ["Our DFT code, r²SCAN single point, 8 runs (8 atoms, 200 k-points): 18 to 27 s each on 4 vCPUs (Intel Xeon), summing to 3.0 min.", "Our DFT code, r²SCAN DFPT permittivity and Born charges with their ground state (8 atoms, 200 k-points, 4,320-point non-uniform k-mesh for the field's response in a reduced basis): 23 min on 32 vCPUs (Intel Xeon).", "The learned potential PET-OMAD, relaxation, and quasi-harmonic phonons in supercells (8-atom unit cell): 1.7 min on 4 vCPUs (Intel Xeon).", "Our DFT code, r²SCAN single point with band energies, 7 runs (8 atoms, 147 k-points, bands at 37 k-points): 24 to 42 s each on 4 vCPUs (Intel Xeon), summing to 3.8 min.", "The learned potential PET-MAD, relaxation, and quasi-harmonic phonons in supercells (8-atom unit cell): 2.6 min on 4 vCPUs (AMD EPYC)."]}}